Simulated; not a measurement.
{"formula": "CaSn", "space_group": "Cmcm", "property": "optical response and colour of a metal", "method": {"name": "r²SCAN", "program": "dft", "known_error": "In our tests on 21 metals, its reflectance near 633 nm missed the measured one by 4 percentage points in the median, but by 19 to 28 in copper, TiN and AuAl₂, and in an earlier test by 38 in VN."}, "notes": ["The spectrum is that of independent particles, without local fields or spin–orbit coupling. The free electrons' damping isn't calculated, but taken as 0.1 eV. The transitions between bands are smeared by 0.1 eV, and their lifetimes, which would smooth peaks and dips, are left out.", "A reflectance is a flat surface's at normal incidence, and the colour is that of its mirror reflection in daylight. They and ε are means over polarisations. The film is free-standing and has that mean ε, and the sunlight is AM1.5G. The sphere is far smaller than the wavelength, and a value for a range is a mean over photon energy. The dip is the lowest clear local minimum from 390 to 750 nm, and its place is only rough.", "The lowest plasmon is taken as the first energy at which ε₁ rises through zero with an ε₂ under 2, or under 5 if that zero is sharp. The strongest peak of energy loss can lie far higher. Over 8 eV ε₁ often grazes zero, so the plasmon can be many eV wide, and another zero could have counted. Its energy hasn't been tested against measurement.", "The remaining notes are on the crystal's structure and ground state.", "A crystal with this formula and space group has been made, but this one began from another, predicted structure, and needn't have the same arrangement of atoms."], "caution": "The crystal's structure or ground state is in some doubt; see the notes after the results.", "values": {"unscreened_plasma_energy_of_free_electrons_eV": 2.44, "least_unscreened_plasma_energy_over_polarisations_eV": 2.01, "polarisation_of_plasmon_and_onset": "along a", "lowest_plasmon_eV": 12.07, "interband_onset_eV": null, "reflectance_percent": {"450 nm": 45, "550 nm": 49, "633 nm": 51, "650 nm": 51}, "permittivity_at_633_nm": {"ε1": 4.2, "ε2": 23}, "dip_in_reflectance": {"wavelength_nm": 410, "reflectance_percent": 44}, "interband_ε2": {"0.5 eV": 7.2, "0.75 eV": 10, "1 eV": 6.6, "1.25 eV": 4.6, "1.5 eV": 12, "2 eV": 21, "3 eV": 12, "5 eV": 6.4}, "colour_CIELAB": {"L*": 76, "a*": 0, "b*": 5, "C*": 5}, "sunlight_absorbed_by_an_opaque_piece_percent": 55, "daylight_through_a_10_nm_film_percent": 26, "width_of_hyperbolic_range_eV": 0.0, "absorption_of_a_small_sphere_in_water_um2_per_um3": {"400 to 700 nm": 13, "700 to 1350 nm": 4.4}, "mean_interband_ε2_from_800_to_2500_nm": 7.7}, "structure": {"cell": {"a": 4.823, "b": 14.325, "c": 7.018}, "sites": [["Ca", "4c", 0, 0.0403, 0.25], ["Ca", "4c", 0, 0.7777, 0.25], ["Sn", "8f", 0, 0.3978, 0.0425]], "relaxed_in": "r²SCAN", "starting_structure": "a calculated one from the Alexandria database"}, "ground_state": {"method": "r²SCAN", "program": "dft", "energy_above_hull_meV_per_atom": 10, "magnetic_order": "none"}, "notes_on_the_results": {"notes": ["The free electrons' plasma energy is 2.44 eV (2.9 along a, 2.0 along b and 2.3 along c). The plasmon is given for light polarised along a, where the crystal conducts best. That polarisation's ε₁ first rises through zero at 1.07 eV, but with an ε₂ of 3.7 that is too damped to count as a plasmon. With such a loss a zero counts only if its width is under a fifth of its energy, and this one's width is 0.30 eV. The lowest zero that is sharp, or has little loss, is the plasmon at 12.07 eV.", "Up to 8 eV, the mean ε₂ of the transitions between bands has a local peak of 27 at 1.8 eV. For light polarised along a, the ε₂ of the transitions between bands is already over 1 at 0.3 eV, the lowest energy that is looked at, so no onset is given. A clear window, in which it stays under 1 just above the plasmon, is looked for only where the plasmon lies under 5 eV.", "At 633 nm, by axis, ε is 10 + 9.6i along a, 14 + 20i along b and −11 + 39i along c. Depending on the polarisation, it reflects 37% along a, 49% along b and 69% along c, a contrast of 32 points.", "Between 0.5 and 5 eV, a small sphere of it in water absorbs with its most prominent peak at 1.00 eV, where its cross-section for each volume is 8.7 μm² per μm³ and ε is −1.9 + 4.5i for the polarisation that absorbs most. By 5 eV that cross-section has risen further, to 82. The sphere's plasmon needs ε₁ near −3.5 and a small ε₂.", "From 1.86 eV to 4.35 eV, ε₁ is negative for one polarisation and positive for another, and that is the widest of several such stretches. But to count as hyperbolic it has to be larger in size than ε₂ in both, and no such range is 0.05 eV wide. Within that stretch it comes nearest at 2.24 eV, where ε is 8.1 + 8.4i along a, 7.1 + 21i along b and −9.4 + 19i along c.", "The remaining notes are on the crystal's structure and ground state.", "The crystal lies 10 meV per atom above another structure of this formula, one from the Materials Project in space group Cmcm too but with its atoms arranged differently."]}, "run_times": {"this_property": ["r²SCAN single point with independent-particle optics (8 atoms, 240 k-points, 60-point k-mesh for the optics, 135 bands, k·p interpolation between the k-points): 73 s on 4 vCPUs (AMD EPYC)."]}}